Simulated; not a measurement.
{"formula": "La2CoIr4As3", "space_group": "P-4m2", "property": "magnetocrystalline anisotropy and orbital moments", "method": {"name": "r²SCAN with spin–orbit coupling, in the projected form, by second variation, summed by tetrahedra", "program": "dft", "known_error": "On 20 ferromagnetic metals in our tests, given their measured structures and orders, it had the measured easy direction for 16 and the anisotropy constant within a factor of two for 10, but another order can reverse its sign. r²SCAN has no unique form for spins that can tilt. On 60 random magnets with small cells, in the DFT code but with smearing, older PAW data and coarser k-meshes, the spin–orbit part in its multicollinear form, which we trust less, differed from the projected form's by a median of 21%, and had the other sign for 6. In the projected form, second variation came within 10% of self-consistent runs for 56 of the 58 of those that had both."}, "notes": ["These values belong to the calculated collinear order, which may well not be the real one, and another order would have others.", "With so heavy an element, second variation can be a third off a self-consistent result.", "The anisotropy is for 0 K, and includes the dipolar energy. We haven't tested the orbital moments against measurements.", "An element's sites are numbered as they come in the structure.", "The remaining notes are on the crystal's structure and ground state.", "r²SCAN puts the magnetic metals Cr, Fe and Co too low in energy beside many of their compounds, so one that has been made can seem unstable, most of all where that element is among its competing phases.", "r²SCAN can give a metal moments that are too large, or that the real one lacks, and can choose the wrong order."], "caution": "The crystal's structure or ground state is in some doubt; see the notes after the results.", "structure": {"cell": {"a": 4.224, "c": 10.245}, "sites": [["La", "2g", 0, 0.5, 0.245], ["Co", "1a", 0, 0, 0], ["Ir", "1c", 0.5, 0.5, 0.5], ["Ir", "1d", 0, 0, 0.5], ["Ir", "2g", 0, 0.5, 0.876], ["As", "1b", 0.5, 0.5, 0], ["As", "2g", 0, 0.5, 0.6377]], "relaxed_in": "r²SCAN", "starting_structure": "a calculated one from the Alexandria database"}, "values": {"anisotropy_constant_MJ_per_m3": 1.23, "anisotropy_energy_meV_per_magnetic_atom": 1.4, "easy_axis": "c", "direction_is_clear_of_the_k_point_error": true, "spin_magnetisation_T": 0.16, "orbital_moments_μB": {"spins along c": {"La": -0.009, "Co": 0.063, "Ir3": 0.051, "As1": -0.004}, "spins along a": {"La": -0.004, "Co": 0.071, "Ir3": 0.039, "As1": -0.001}}}, "ground_state": {"method": "r²SCAN", "program": "dft", "energy_above_hull_meV_per_atom": 34, "magnetic_order": "ferromagnetic", "kind_of_order_is_decided_in_this_method": false}, "notes_on_the_results": {"notes": ["Spin–orbit coupling is added to the collinear state by second variation. In r²SCAN the spin moments within atomic spheres are Co 2.10, Ir3 0.20 μB.", "The easy axis is c. Spins at right angles to it, along a, cost 1.40 meV per magnetic atom more, so K = 1.23 MJ/m³, to within about 0.36 from the k-points and how they are summed.", "In meV per magnetic atom, the energy along a less that along c is made of +0.59 from spin–orbit coupling in second variation with smearing, +0.83 from removing the smearing and −0.02 from the dipolar fields between the atoms (without a sample's shape). Half the change in each element's spin–orbit energy is La −0.01, Co −0.19, Ir +0.64, As +0.00. That splits what two elements cause together equally between them, and would add up to the first part if second order were exact. The shares leave out what removing the smearing adds, so they are at best a rough guide to which element causes the anisotropy.", "Orbital moments are means over a site's atoms, projected on orthogonalised (Löwdin) atomic orbitals, in second variation, and positive where parallel to the atom's spin.", "The anisotropy field 2|K|/M would be 19.6 T and the hardness 7.89, but no field, magnetic hardness or energy product is given as a value where μ₀M is under 0.2 T.", "The dipolar part is summed over the spin density of the run without spin–orbit coupling. It leaves out each atom's field on itself, taking an atom to be all the points that lie nearest to it.", "In its projected form, r²SCAN sees the spin density only along the direction that is being tested, so a tilt of the spins away from that direction has no exchange field.", "The finest k-mesh has 5,400 points. The directions' energies are summed on it by tetrahedra, which have no smearing but converge more slowly with the k-mesh. The density, the spin and orbital moments and the elements' shares have a Gaussian smearing of 0.1 eV. The PAW data and the cutoff, of 627 eV, are the defaults of the DFT code.", "The remaining notes are on the crystal's structure and ground state.", "The magnetic order is undecided, since the lowest states are too close to rank with confidence."]}, "run_times": {"this_property": ["r²SCAN single point (10 atoms, 200 k-points, spin-polarised): 58 s on 4 vCPUs (Intel Xeon).", "NumPy and SciPy, dipolar sum over the spin density: 6 s on 4 vCPUs (Intel Xeon).", "r²SCAN single point with force-theorem magnetic anisotropy, continued from the converged state, 2 runs (10 atoms, 200 k-points, spin-polarised): 6.2 min (1,600-point k-mesh for the non-self-consistent bands) and 17 min (5,400-point k-mesh for the non-self-consistent bands) on 4 vCPUs (Intel Xeon).", "Together these used 95 vCPU-minutes."]}}